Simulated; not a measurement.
{"formula": "Y5Al2Te", "space_group": "I4/mcm", "property": "orbital make-up of the electronic states", "method": {"name": "r²SCAN, with Löwdin's projections of the states", "program": "our DFT code", "known_error": "In our tests on 61 crystals, our DFT code and VASP agreed within 0.05 eV on a centre and 1 point on a share nine times in ten, but another choice of orbitals often changes a share by 10 to 60% of itself, and typically moves a centre by 0.1 eV, or by 0.3 for an early metal's d and 0.7 for a metal's p."}, "notes": ["Our DFT code projects the states on free atoms' orbitals, made orthogonal by Löwdin's method, and our own script averages over energy, so counts and shares are approximate.", "A shell's centre is the mean energy of the middle 80% of its filled states, over all its element's atoms, and its marks are the means around their 10% and 90% points. Its count includes its share of the bonds, so a formally empty shell has one too.", "Energies are from the Fermi level, and states are counted down to −17 eV. A shell may have gaps between its marks, so its centre is a mean and needn't be a level. Weight in a distant band can pull a mark far out, and the centre too.", "Densities of states are of both spins, and are converged to about 5%, except beside narrow peaks and in dips. Those at the Fermi level are averaged over about 0.1 eV, so beside a steep edge they take in its tail.", "The rest of the states lies in shells that aren't named, such as most elements' outer s, or in no orbital, as between the atoms. Most metals' empty p shells aren't projected on, so their neighbours' counts and shares take in part of that weight.", "The d shell of Y is wide enough to take in part of the neighbours' states, so its weight in the filled states and at the Fermi level can be too high.", "These states are calculated without spin–orbit coupling, which would split Te 5p.", "The remaining notes are on the crystal's structure and ground state.", "r²SCAN can give a metal moments that are too large, or that the real one lacks, and can choose the wrong order."], "structure": {"cell": {"a": 7.925, "c": 13.891}, "sites": [["Y", "4c", 0, 0, 0], ["Y", "16l", 0.1628, 0.6628, 0.1459], ["Al", "8h", 0.3734, 0.8734, 0], ["Te", "4a", 0, 0, 0.25]], "relaxed_in": "r²SCAN", "starting_structure": "a calculated one from the Alexandria database"}, "values": {"filled_shells": {"Y 4d": {"electrons_per_atom": 2.1, "centre_eV": -1.53, "lower_mark_eV": -4.8, "upper_mark_eV": -0.2}, "Al 3p": {"electrons_per_atom": 2.5, "centre_eV": -1.62, "lower_mark_eV": -4.0, "upper_mark_eV": -0.5}, "Te 5s": {"electrons_per_atom": 1.6, "centre_eV": -12.61, "lower_mark_eV": -12.7, "upper_mark_eV": -12.0}, "Te 5p": {"electrons_per_atom": 4.4, "centre_eV": -4.47, "lower_mark_eV": -5.0, "upper_mark_eV": -3.1}}, "states_at_the_fermi_level_per_eV_per_atom": 0.86, "mean_states_per_eV_per_atom_in_ranges_from_the_fermi_level": {"−1.5 to 0 eV": 0.85, "−0.3 to 0 eV": 0.93, "0 to 0.3 eV": 0.84, "0 to 1.5 eV": 0.79}, "shares_at_the_fermi_level_percent": {"Y 4d": 83, "Al 3p": 8, "Te 5p": 1, "the rest": 8}, "states_at_the_fermi_level_per_eV_per_atom_of_its_element": {"Y 4d": 1.14, "Al 3p": 0.28, "Te 5s": 0.012, "Te 5p": 0.053}}, "ground_state": {"method": "r²SCAN", "program": "our DFT code", "energy_above_hull_meV_per_atom": 44, "magnetic_order": "ferromagnetic"}, "notes_on_the_results": {"notes": ["Within 1.5 eV of the Fermi level the density of states, per eV and atom and averaged over about 0.1 eV, is highest (1.12) at +0.60 eV. It stays above half of that from −1.48 to +1.08 eV. Within 1.5 eV of the Fermi level it is lowest (0.47) at +1.25 eV."]}, "run_times": {"this_property": ["Our DFT code, r²SCAN single point with density of states (16 atoms, 5×5×5 k-mesh, 10×10×10 k-mesh for the density of states, spin-polarised): 72 s on 16 vCPUs (AMD EPYC)."]}}